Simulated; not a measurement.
{"material": "amorphous SiO₂/largely crystalline HfO₂ with an oxide layer of 50% Ba and 50% Sc", "family": "dipole layers between amorphous silica and largely crystalline hafnia", "design": {"dopant": "Sc", "codopant": "Ba", "share": 50}, "added_cations_1e14_per_cm2": {"Ba": 3.63, "Sc": 3.63}, "method": "Learned potentials made this structure. NEP89 quenched the two films, and PET-MAD relaxed them, and then, with every mass set to 25 u, melted the middle of the stack at 5000 K, held it at 3200 K for 4.5 ps, cooled it to 1400 K in 9 ps and then to 100 K, and relaxed it. r²SCAN at 500 eV (PAW, Γ point, dipole correction) then relaxed it for up to 12 steps, towards 0.12 eV/Å. Atoms tagged 0 stayed where the potentials put them, and those tagged 2 moved as one body. The undoped stacks' and crystalline oxides' values were calculated beforehand in the DFT code, with the same PAW files. A threshold shift is the vacuum step of a blank, which is the same stack with a layer of HfO₂, less this stack's.", "check_against_measurements": "This method missed its check: for six elements, differences between mean shifts were 0.32 V off, where 0.25 was allowed and predicting no change gives 0.44. That supports a large change's direction, and not its size. The other quantities are unchecked. No measured shift was compared for Ba. Measured with Sc alone, in other stacks: −0.05 V for a whole film of its oxide, with fixed charge taken out (Adachi et al., ECS Transactions 11(4), 157, 2007).", "limits": "There is no silicon channel, gate metal or fixed charge, and the layer was put at the interface by hand. The potentials have no explicit long-range electrostatics. PET-MAD's energies favour large dipoles more than r²SCAN's do, so it probably exaggerates differences between layers. The slab's free faces can set its gap. The melt's height is fixed by an assumed volume for each oxide, which the added thickness mostly repeats.", "note": "This is one small glass. Its step scatters from glass to glass by 0.6 to 1.2 V, depending on the layer, so only the mean of many is a prediction. A state's shares are as the DFT code divides it among the atoms, and another division would give other shares.", "zero_of_the_shifts": "The blank only adds HfO₂ to HfO₂, which should shift nothing, yet its vacuum step lies 0.26 ± 0.05 V from that of the stack with no layer, for an unknown cause. So the zero of these shifts is unsure by about that much, and those from the blank were mostly more negative than the measured ones.", "threshold_shift_of_all_cells_V": {"mean": -0.88, "standard_error": 0.081, "cells": 128, "mean_from_the_stack_with_no_layer": -0.615}, "r2SCAN": {"vacuum_step_hafnia_less_silica_eV": -1.208, "slab_gap_eV": 4.265, "highest_filled_state_shares": {"O": 0.94, "Si": 0.0, "Hf": 0.04, "Sc": 0.0, "Ba": 0.01}, "lowest_empty_state_shares": {"O": 0.39, "Si": 0.0, "Hf": 0.61, "Sc": 0.0, "Ba": 0.0}, "threshold_shift_V": 0.661, "largest_force_left_eV_per_angstrom": 0.082, "dopants": {"Ba": {"effective_coordination_number": 5.93, "oxygen_bond_angstrom": 2.704, "share_of_its_oxygens_on_Si": 0.5, "share_of_its_oxygens_on_Hf": 0.55}, "Sc": {"effective_coordination_number": 4.24, "oxygen_bond_angstrom": 2.031, "share_of_its_oxygens_on_Si": 0.43, "share_of_its_oxygens_on_Hf": 0.43}}, "Si_O_Si_bridges": 43, "oxygens_on_one_Si": 10, "O_O_bonds": 0}, "structure_from_the_learned_potentials": {"cell_angstrom": [10.5, 10.5, 29.0], "elements": "O O Si Si O O O O O Si O O O Si Si Si O O Si O Si O O Si O Si O Si O O O O O O O Si Si O Si O Si Si Si O O O Si Si O Si O O O O Si O O Si O O O O O O Si O O O O O Si O Hf O O O O Hf Hf Hf O O O O O Hf O Hf O Hf O O O O Hf Hf O O Hf O O O Hf Hf Hf O O O O Hf O O Hf O O Hf Hf O O O O O O O O Hf O Hf O O O O Hf O O O Hf Hf O Hf O O Hf O O O Sc Sc O Sc Sc O Ba O Ba O O Ba O O O Ba", "tags": "010111000101001111101011001110110110000000100001010000011011101101010011221212221111212121112222121211121222112221121122122111121112122122211212111111111111111111", "positions_angstrom": [[4.548, 9.423, 6.243], [9.94, 3.559, 9.259], [1.286, 8.733, 8.852], [0.695, 2.602, 9.723], [3.378, 1.771, 13.67], [3.63, 1.373, 10.892], [8.358, 1.677, 8.413], [8.595, 7.397, 7.706], [8.01, 4.345, 7.518], [4.375, 6.782, 10.177], [7.079, 8.586, 5.753], [0.164, 1.547, 10.846], [4.397, 6.359, 8.63], [4.321, 5.8, 7.133], [7.318, 6.422, 11.069], [3.327, 0.816, 12.412], [9.042, 8.588, 10.084], [3.221, 5.768, 10.686], [2.671, 4.497, 11.517], [0.946, 1.65, 8.395], [9.344, 7.302, 9.135], [2.76, 8.645, 8.164], [5.9, 1.124, 9.614], [5.608, 3.797, 11.883], [8.089, 6.135, 5.527], [7.242, 4.876, 6.174], [7.965, 7.531, 12.174], [4.554, 2.035, 9.727], [4.262, 10.036, 12.723], [6.336, 0.711, 5.271], [5.996, 6.903, 10.352], [3.996, 8.103, 11.053], [6.229, 2.314, 7.31], [6.798, 5.058, 11.816], [1.563, 4.884, 12.613], [0.662, 1.818, 6.784], [0.393, 9.435, 6.177], [3.767, 2.085, 8.245], [6.037, 2.273, 5.713], [2.039, 2.406, 6.208], [8.977, 3.139, 7.982], [6.831, 1.205, 8.311], [0.594, 0.058, 11.329], [0.237, 0.528, 5.878], [6.647, 10.227, 7.69], [4.456, 2.57, 5.572], [3.451, 2.866, 6.827], [9.367, 8.358, 11.687], [1.895, 8.942, 5.735], [4.2, 8.408, 12.664], [9.952, 2.892, 6.699], [6.951, 3.549, 5.201], [3.434, 4.455, 7.11], [9.718, 8.455, 5.584], [8.378, 7.651, 6.119], [5.243, 3.421, 10.294], [1.923, 3.477, 10.396], [3.227, 8.516, 6.59], [9.795, 9.898, 12.076], [4.063, 4.131, 12.346], [1.752, 0.265, 12.442], [3.613, 6.975, 6.263], [6.348, 2.876, 12.94], [5.531, 7.974, 13.503], [6.135, 9.835, 6.192], [8.563, 6.126, 10.026], [0.512, 7.299, 9.028], [0.081, 7.384, 11.998], [0.296, 9.447, 7.79], [5.799, 5.492, 6.567], [9.141, 2.413, 16.266], [1.271, 9.617, 10.197], [1.359, 0.051, 22.269], [5.193, 8.806, 21.79], [9.035, 0.81, 16.135], [10.49, 0.055, 23.742], [8.993, 8.589, 17.692], [9.196, 1.801, 23.369], [1.358, 7.051, 22.268], [9.196, 8.8, 23.372], [1.067, 6.976, 20.082], [9.028, 3.591, 19.961], [3.93, 0.132, 19.722], [1.06, 8.872, 18.213], [5.239, 7.054, 23.748], [7.58, 7.004, 18.201], [8.05, 0.051, 23.798], [5.091, 5.138, 19.696], [2.47, 1.801, 21.985], [10.134, 5.296, 19.69], [9.303, 8.632, 14.527], [6.831, 1.659, 18.109], [10.491, 7.054, 23.743], [8.05, 3.552, 23.796], [3.943, 8.8, 23.373], [6.607, 7.052, 22.274], [8.964, 7.134, 19.792], [10.443, 5.307, 21.785], [2.447, 10.395, 18.399], [7.718, 1.802, 21.986], [0.997, 5.097, 18.175], [9.12, 0.192, 19.188], [7.726, 3.644, 18.338], [1.358, 3.552, 22.268], [5.201, 8.963, 19.718], [8.05, 7.05, 23.799], [5.239, 0.053, 23.747], [7.719, 5.302, 21.985], [9.549, 2.665, 17.824], [5.218, 1.782, 19.569], [7.721, 8.801, 21.986], [5.239, 3.553, 23.748], [3.942, 5.301, 23.374], [6.37, 5.244, 18.111], [1.434, 1.683, 18.246], [3.943, 1.8, 23.375], [7.74, 10.35, 17.456], [6.413, 8.794, 18.118], [10.444, 8.806, 21.786], [5.192, 5.306, 21.791], [1.533, 6.898, 16.372], [10.49, 3.553, 23.741], [2.798, 3.552, 23.796], [3.603, 8.325, 18.593], [10.266, 3.085, 15.312], [10.372, 1.852, 19.623], [3.937, 3.472, 19.994], [6.608, 0.05, 22.275], [6.383, 0.054, 20.192], [1.134, 3.523, 20.116], [8.909, 5.385, 17.965], [2.798, 0.051, 23.797], [2.077, 6.976, 18.309], [10.443, 1.806, 21.784], [2.472, 8.802, 21.982], [1.01, 0.045, 20.172], [9.195, 5.301, 23.37], [6.607, 3.552, 22.274], [5.192, 1.807, 21.79], [2.59, 3.456, 18.409], [6.687, 9.933, 15.737], [2.797, 7.051, 23.796], [10.094, 8.934, 19.584], [2.47, 5.302, 21.984], [10.345, 5.916, 14.695], [4.117, 2.135, 17.915], [9.744, 7.487, 15.935], [0.876, 4.804, 16.145], [6.094, 7.034, 20.048], [1.235, 6.678, 13.363], [7.326, 8.455, 14.53], [7.64, 7.117, 16.047], [8.759, 4.176, 13.451], [2.431, 3.719, 16.386], [1.341, 0.988, 15.082], [6.433, 3.526, 20.044], [2.928, 7.803, 13.499], [4.292, 8.26, 15.924], [3.02, 10.306, 16.538], [3.535, 5.547, 18.513], [7.761, 3.265, 16.129], [5.239, 2.068, 15.393]]}, "structure_after_r2SCAN": {"cell_angstrom": [10.5, 10.5, 29.0], "elements": "O O Si Si O O O O O Si O O O Si Si Si O O Si O Si O O Si O Si O Si O O O O O O O Si Si O Si O Si Si Si O O O Si Si O Si O O O O Si O O Si O O O O O O Si O O O O O Si O Hf O O O O Hf Hf Hf O O O O O Hf O Hf O Hf O O O O Hf Hf O O Hf O O O Hf Hf Hf O O O O Hf O O Hf O O Hf Hf O O O O O O O O Hf O Hf O O O O Hf O O O Hf Hf O Hf O O Hf O O O Sc Sc O Sc Sc O Ba O Ba O O Ba O O O Ba", "tags": "010111000101001111101011001110110110000000100001010000011011101101010011221212221111212121112222121211121222112221121122122111121112122122211212111111111111111111", "positions_angstrom": [[4.548, 9.423, 6.243], [9.932, 3.555, 9.258], [1.286, 8.733, 8.852], [0.671, 2.59, 9.738], [3.274, 1.768, 13.516], [3.578, 1.325, 10.789], [8.358, 1.677, 8.413], [8.595, 7.397, 7.706], [8.01, 4.345, 7.518], [4.314, 6.784, 10.16], [7.079, 8.586, 5.753], [0.12, 1.509, 10.827], [4.397, 6.359, 8.63], [4.321, 5.8, 7.133], [7.273, 6.355, 10.999], [3.28, 0.782, 12.296], [9.036, 8.538, 10.128], [3.177, 5.768, 10.71], [2.654, 4.489, 11.562], [0.946, 1.65, 8.395], [9.342, 7.288, 9.141], [2.76, 8.645, 8.164], [5.91, 1.125, 9.619], [5.562, 3.742, 11.787], [8.089, 6.135, 5.527], [7.242, 4.876, 6.174], [7.927, 7.431, 12.124], [4.545, 2.007, 9.689], [4.262, 10.032, 12.644], [6.336, 0.711, 5.271], [5.926, 6.914, 10.395], [3.865, 8.167, 10.883], [6.229, 2.314, 7.31], [6.75, 4.976, 11.717], [1.641, 4.839, 12.762], [0.662, 1.818, 6.784], [0.393, 9.435, 6.177], [3.767, 2.085, 8.245], [6.037, 2.273, 5.713], [2.039, 2.406, 6.208], [8.977, 3.139, 7.982], [6.831, 1.205, 8.311], [0.535, 0.018, 11.299], [0.237, 0.528, 5.878], [6.647, 10.227, 7.69], [4.456, 2.57, 5.572], [3.451, 2.866, 6.827], [9.372, 8.274, 11.738], [1.895, 8.942, 5.735], [4.079, 8.414, 12.496], [9.952, 2.892, 6.699], [6.951, 3.549, 5.201], [3.434, 4.455, 7.11], [9.718, 8.455, 5.584], [8.378, 7.651, 6.119], [5.172, 3.425, 10.207], [1.861, 3.479, 10.461], [3.227, 8.516, 6.59], [9.782, 9.836, 12.092], [4.069, 4.121, 12.321], [1.743, 0.17, 12.354], [3.613, 6.975, 6.263], [6.256, 2.724, 12.776], [5.399, 7.788, 13.206], [6.135, 9.835, 6.192], [8.51, 6.09, 9.954], [0.512, 7.299, 9.028], [0.082, 7.285, 11.978], [0.296, 9.447, 7.79], [5.799, 5.492, 6.567], [9.025, 1.912, 15.932], [1.24, 9.616, 10.171], [1.152, -0.536, 21.856], [4.986, 8.218, 21.377], [8.882, 0.311, 15.86], [10.283, -0.532, 23.329], [8.689, 8.062, 17.444], [8.989, 1.213, 22.957], [1.151, 6.464, 21.855], [8.989, 8.212, 22.959], [0.867, 6.396, 19.646], [8.829, 3.028, 19.61], [3.73, -0.436, 19.312], [0.766, 8.187, 17.672], [5.032, 6.467, 23.335], [7.327, 6.448, 17.914], [7.843, -0.537, 23.385], [4.863, 4.543, 19.306], [2.263, 1.214, 21.573], [9.966, 4.715, 19.255], [9.194, 8.303, 14.29], [6.646, 1.136, 17.762], [10.284, 6.467, 23.33], [7.843, 2.964, 23.384], [3.736, 8.212, 22.96], [6.4, 6.464, 21.861], [8.746, 6.559, 19.459], [10.236, 4.72, 21.372], [2.233, 9.709, 18.03], [7.511, 1.214, 21.573], [0.73, 4.624, 17.584], [8.952, -0.353, 18.843], [7.534, 3.107, 17.995], [1.151, 2.964, 21.856], [4.976, 8.399, 19.326], [7.843, 6.463, 23.386], [5.032, -0.534, 23.334], [7.512, 4.715, 21.572], [9.405, 2.168, 17.491], [5.021, 1.209, 19.178], [7.514, 8.213, 21.573], [5.032, 2.966, 23.335], [3.735, 4.713, 22.961], [6.123, 4.675, 17.711], [1.265, 1.055, 17.864], [3.736, 1.213, 22.962], [7.533, 9.855, 17.162], [6.146, 8.235, 17.709], [10.237, 8.218, 21.373], [4.985, 4.719, 21.378], [1.886, 6.274, 15.793], [10.283, 2.965, 23.328], [2.591, 2.965, 23.384], [3.342, 7.734, 18.29], [10.118, 2.645, 14.982], [10.183, 1.274, 19.218], [3.728, 2.87, 19.623], [6.401, -0.537, 21.862], [6.197, -0.534, 19.766], [0.93, 3.007, 19.654], [8.64, 4.859, 17.644], [2.591, -0.536, 23.384], [1.896, 6.365, 17.82], [10.236, 1.219, 21.371], [2.265, 8.214, 21.569], [0.826, -0.612, 19.753], [8.988, 4.714, 22.958], [6.4, 2.964, 21.861], [4.985, 1.219, 21.377], [2.413, 2.843, 18.006], [6.528, 9.547, 15.43], [2.59, 6.464, 23.383], [9.903, 8.32, 19.197], [2.264, 4.714, 21.571], [10.183, 5.64, 14.57], [3.964, 1.582, 17.53], [9.457, 7.111, 15.712], [0.968, 4.324, 15.541], [5.899, 6.455, 19.638], [1.188, 6.634, 13.442], [7.193, 8.145, 14.182], [7.439, 6.676, 15.64], [8.374, 4.083, 13.596], [2.329, 3.05, 16.013], [1.326, 0.641, 14.91], [6.223, 2.968, 19.66], [2.807, 7.86, 13.345], [4.267, 7.635, 15.629], [2.899, 9.678, 16.229], [3.291, 4.93, 18.161], [7.625, 2.753, 15.818], [5.196, 1.54, 15.105]]}, "run_times": ["melt and quench of 2 cells with the learned potential PET-MAD, 64 runs (162 atoms): 1,989 to 7,762 s each on 4 vCPUs (AMD EPYC, Intel Xeon).", "r²SCAN relaxation, 128 runs (162 atoms): 109 to 644 s each on 16 vCPUs (AMD EPYC, Intel Xeon).", "HSE06 single point, 4 runs (162 atoms): 524 to 730 s each on 16 vCPUs (AMD EPYC)."]}